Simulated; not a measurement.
{"material": "amorphous Mg₂Nb₂O₇ on GaAs", "family": "amorphous insulators on silicon, germanium and other cubic channels", "design": {"channel": "GaAs", "host": "Nb", "guest": "Mg", "share": 0.5, "nitrogen": 0}, "what": "one periodic stack of amorphous Mg₂Nb₂O₇ and GaAs(001), with two interfaces", "formula": "Ga48Mg26Nb26As40O103", "method": "A stack is periodic, with two abrupt interfaces on GaAs(001), and has no native oxide, interlayer, hydrogen or fixed charge. Both of the channel's faces end in Ga. The insulator has just enough extra anions to take the electrons of the faces' cut bonds. The insulator was melted and quenched between the faces by the learned potential PET-MAD, with every mass set to 25 u, under restraints that keep the channel whole, its back bonds free of anions, the anions apart and the film unpolarised. Then r²SCAN relaxed it for up to about eight steps at one k-point, with the channel's inner planes held, and lined up the two sides by the potentials at their atoms. The insulator's edges are medians over 6 cells of the glass alone, which PET-MAD quenched and r²SCAN relaxed. They are from PBE0 with 1/ε∞ of exact exchange, in one snapshot of PET-MAD's zero-point and 300 K vibrations. The channel's edges are HSE06's at r²SCAN's lattice, with the valence edge raised as spin–orbit coupling raises r²SCAN's. The code is our DFT code, but for the channel's lattice and spin–orbit shift and the glass's ε∞, which are VASP's.", "check_against_measurements": {"summary": "This method failed its check, against internal photoemission from one group on 12 channels and photoemission from seven groups on silicon. Between channels, a change in the insulator's conduction edge over the channel's valence edge was 0.68 eV off (root mean square), where 0.5 was allowed and predicting no change gives 0.70. A change of insulator was 0.69 eV off for electrons, against 0.64, and 0.87 for holes, against 0.92. Without silica, both were about twice as far off as predicting no change. Against internal photoemission, the conduction edges of insulators other than silica lay 0.5 eV too low on silicon, on average, and 0.5 eV too high on germanium. Barriers for holes were 0.7 eV too high on average, and Al₂O₃'s and HfO₂'s on silicon 0.9 to 2.3 eV too high. Nine of the alloy channels weren't compared, SiGe among them. The channel's gap, which the barrier for electrons subtracts, is unchecked, as are the density, the permittivity and the bonds.", "properties": {}}, "caveats": ["The potential feels no long-range field, and it sets where the ions near the interface end up, and so the interface's dipole. Melting eight pairs again in r²SCAN moved their mean barriers by up to 0.7 eV, and the standard errors leave that out.", "A stack has a gap if r²SCAN gives it over 0.3 eV at its one k-point. The others are averaged in, and the mean is unsound if they are the majority.", "By our own rule, a cell is partly crystallised if its cations' strongest Bragg peak is over half a perfect crystal's. Glassy ones have 0.15 to 0.4 of it, and some lie between.", "The hybrid's gaps of these glasses can miss those of real films by about 2 eV either way. Silica's is 9.9 eV against a measured 8.9 (Afanas'ev and Stesmans, 2000)."], "this_stack": {"electron_barrier_ev": 1.238, "hole_barrier_ev": 3.211, "r2scan_gap_at_one_k_point_ev": 1.694}, "mean_of_all_stacks": {"electron_barrier_ev": 1.038, "hole_barrier_ev": 3.412, "percent_with_a_gap": 100.0}, "partly_crystallised": false, "strongest_bragg_peak_of_the_cations": 0.243, "mean_atom_of_the_channel_faces": {"bonds_to_insulator_anions": 2.0, "bonds_to_insulator_cations": 0.375, "bonds_along_the_face": 0.0, "share_with_under_four_bonds": 0.0}, "largest_force_left_ev_angstrom": 0.132, "quench_ps": 14.4, "structure_from_learned_potential": {"lattice_angstrom": [[11.336, 0.0, 0.0], [0.0, 11.336, 0.0], [0.0, 0.0, 34.136]], "sites_fractional": [["Ga", 0.9743, 0.9989, 0.4218], ["Ga", 0.2636, 0.2568, 0.4138], ["Ga", 0.0044, 0.4819, 0.4212], ["Ga", 0.2857, 0.7969, 0.4035], ["Ga", 0.4983, 0.9936, 0.4066], ["Ga", 0.6965, 0.2199, 0.4153], ["Ga", 0.4597, 0.4762, 0.4167], ["Ga", 0.7706, 0.7785, 0.4186], ["As", 0.1214, 0.369, 0.3741], ["As", 0.3745, 0.1283, 0.3705], ["As", 0.1187, 0.8968, 0.3745], ["As", 0.3797, 0.6284, 0.3717], ["As", 0.612, 0.377, 0.3758], ["As", 0.8659, 0.1318, 0.378], ["As", 0.6317, 0.8675, 0.3714], ["As", 0.8828, 0.6259, 0.381], ["Ga", 0.9955, 0.2483, 0.3329], ["Ga", 0.2474, 0.0049, 0.3309], ["Ga", 0.0026, 0.752, 0.3348], ["Ga", 0.2476, 0.5018, 0.3327], ["Ga", 0.501, 0.2526, 0.3307], ["Ga", 0.7519, 0.0016, 0.3326], ["Ga", 0.5044, 0.7475, 0.3304], ["Ga", 0.7529, 0.503, 0.3356], ["As", 0.125, 0.125, 0.2906], ["As", 0.375, 0.375, 0.2906], ["As", 0.125, 0.625, 0.2906], ["As", 0.375, 0.875, 0.2906], ["As", 0.625, 0.125, 0.2906], ["As", 0.875, 0.375, 0.2906], ["As", 0.625, 0.625, 0.2906], ["As", 0.875, 0.875, 0.2906], ["Ga", 0.0, 0.0, 0.2491], ["Ga", 0.25, 0.25, 0.2491], ["Ga", 0.0, 0.5, 0.2491], ["Ga", 0.25, 0.75, 0.2491], ["Ga", 0.5, 0.0, 0.2491], ["Ga", 0.75, 0.25, 0.2491], ["Ga", 0.5, 0.5, 0.2491], ["Ga", 0.75, 0.75, 0.2491], ["As", 0.125, 0.375, 0.2076], ["As", 0.375, 0.125, 0.2076], ["As", 0.125, 0.875, 0.2076], ["As", 0.375, 0.625, 0.2076], ["As", 0.625, 0.375, 0.2076], ["As", 0.875, 0.125, 0.2076], ["As", 0.625, 0.875, 0.2076], ["As", 0.875, 0.625, 0.2076], ["Ga", 0.0, 0.25, 0.166], ["Ga", 0.25, 0.0, 0.166], ["Ga", 0.0, 0.75, 0.166], ["Ga", 0.25, 0.5, 0.166], ["Ga", 0.5, 0.25, 0.166], ["Ga", 0.75, 0.0, 0.166], ["Ga", 0.5, 0.75, 0.166], ["Ga", 0.75, 0.5, 0.166], ["As", 0.125, 0.125, 0.1245], ["As", 0.375, 0.375, 0.1245], ["As", 0.125, 0.625, 0.1245], ["As", 0.375, 0.875, 0.1245], ["As", 0.625, 0.125, 0.1245], ["As", 0.875, 0.375, 0.1245], ["As", 0.625, 0.625, 0.1245], ["As", 0.875, 0.875, 0.1245], ["Ga", 0.9986, 0.0009, 0.0808], ["Ga", 0.248, 0.2532, 0.0833], ["Ga", 0.0021, 0.4959, 0.0845], ["Ga", 0.252, 0.7506, 0.0824], ["Ga", 0.5004, 0.0013, 0.084], ["Ga", 0.7518, 0.2536, 0.0802], ["Ga", 0.4982, 0.5038, 0.0804], ["Ga", 0.7487, 0.7521, 0.0834], ["As", 0.1211, 0.3726, 0.0415], ["As", 0.3835, 0.1366, 0.0432], ["As", 0.125, 0.8708, 0.041], ["As", 0.3746, 0.6334, 0.0367], ["As", 0.633, 0.3905, 0.0381], ["As", 0.8789, 0.1294, 0.0359], ["As", 0.6234, 0.879, 0.0417], ["As", 0.8843, 0.6299, 0.0466], ["Ga", 0.979, 0.2811, 0.9937], ["Ga", 0.2645, 0.9991, 0.0077], ["Ga", 0.0213, 0.7182, 0.9992], ["Ga", 0.2224, 0.5183, 0.0012], ["Ga", 0.528, 0.2412, 0.0011], ["Ga", 0.7318, 0.0158, 0.999], ["Ga", 0.482, 0.7871, 0.9962], ["Ga", 0.7792, 0.5139, 0.9992], ["O", 0.5665, 0.3856, 0.5493], ["Nb", 0.5642, 0.0005, 0.5559], ["O", 0.1121, 0.2884, 0.5243], ["O", 0.0653, 0.5191, 0.7127], ["Mg", 0.0045, 0.4658, 0.9393], ["Mg", 0.9744, 0.9165, 0.9237], ["Nb", 0.7778, 0.7787, 0.9384], ["O", 0.699, 0.6847, 0.5886], ["Mg", 0.693, 0.2252, 0.8398], ["O", 0.3415, 0.3813, 0.4378], ["O", 0.2432, 0.9645, 0.7181], ["O", 0.0957, 0.5894, 0.9742], ["O", 0.9215, 0.4284, 0.89], ["O", 0.2628, 0.6896, 0.8315], ["O", 0.4786, 0.4998, 0.6688], ["O", 0.3712, 0.3018, 0.5171], ["O", 0.7774, 0.0266, 0.6845], ["O", 0.2649, 0.6594, 0.6706], ["O", 0.5016, 0.2906, 0.9495], ["Nb", 0.9359, 0.2313, 0.8898], ["O", 0.2183, 0.0553, 0.9589], ["O", 0.2306, 0.0159, 0.5204], ["Nb", 0.3657, 0.7066, 0.5509], ["Mg", 0.8014, 0.198, 0.6809], ["O", 0.3433, 0.6247, 0.755], ["O", 0.6842, 0.8356, 0.8868], ["Mg", 0.6465, 0.938, 0.6589], ["O", 0.2871, 0.5396, 0.5139], ["O", 0.8863, 0.4104, 0.979], ["Mg", 0.8661, 0.6542, 0.6603], ["O", 0.7059, 0.7602, 0.467], ["O", 0.8712, 0.264, 0.8375], ["Nb", 0.3859, 0.3854, 0.9215], ["O", 0.6841, 0.3966, 0.8345], ["O", 0.3069, 0.4279, 0.9662], ["O", 0.1041, 0.716, 0.7577], ["O", 0.9404, 0.4998, 0.6421], ["O", 0.6143, 0.1683, 0.5567], ["O", 0.0304, 0.536, 0.5594], ["Nb", 0.4066, 0.1002, 0.87], ["O", 0.6813, 0.8688, 0.8017], ["Nb", 0.3303, 0.5377, 0.6461], ["O", 0.953, 0.4818, 0.8023], ["Nb", 0.041, 0.8626, 0.7744], ["O", 0.3279, 0.2405, 0.8959], ["O", 0.8823, 0.8069, 0.5455], ["O", 0.7281, 0.5262, 0.5141], ["O", 0.0048, 0.0637, 0.4719], ["O", 0.4904, 0.0078, 0.5055], ["O", 0.7784, 0.815, 0.6548], ["O", 0.7035, 0.9818, 0.5233], ["Nb", 0.5602, 0.9682, 0.7977], ["O", 0.9871, 0.7745, 0.6811], ["O", 0.4246, 0.8554, 0.5642], ["Mg", 0.5433, 0.2327, 0.7456], ["O", 0.6282, 0.1277, 0.9814], ["O", 0.9365, 0.2973, 0.693], ["O", 0.3728, 0.3382, 0.6014], ["Mg", 0.8125, 0.8679, 0.496], ["O", 0.5695, 0.7789, 0.9493], ["O", 0.8859, 0.7821, 0.8976], ["O", 0.6178, 0.1272, 0.7891], ["O", 0.5537, 0.1747, 0.8735], ["O", 0.9349, 0.7131, 0.6082], ["O", 0.4512, 0.9835, 0.9157], ["Nb", 0.1786, 0.6375, 0.4833], ["Mg", 0.1604, 0.1636, 0.9125], ["O", 0.31, 0.1707, 0.6637], ["O", 0.7042, 0.262, 0.4719], ["Mg", 0.6264, 0.1774, 0.9267], ["O", 0.0431, 0.2845, 0.9427], ["O", 0.902, 0.9557, 0.6138], ["O", 0.0204, 0.0595, 0.6624], ["Mg", 0.6314, 0.1051, 0.4879], ["Mg", 0.4494, 0.4664, 0.5086], ["O", 0.2502, 0.0196, 0.8844], ["O", 0.4097, 0.1271, 0.7373], ["O", 0.047, 0.7117, 0.504], ["Nb", 0.4513, 0.264, 0.5617], ["O", 0.2501, 0.9567, 0.6281], ["Nb", 0.9174, 0.929, 0.6772], ["Mg", 0.0795, 0.5404, 0.7708], ["Nb", 0.2885, 0.0588, 0.7646], ["O", 0.5073, 0.6295, 0.5348], ["O", 0.9879, 0.08, 0.9062], ["O", 0.7357, 0.5542, 0.6849], ["O", 0.6024, 0.0944, 0.4325], ["O", 0.8288, 0.1942, 0.6187], ["O", 0.6576, 0.2944, 0.6965], ["O", 0.1135, 0.4944, 0.4627], ["Mg", 0.7263, 0.2822, 0.5822], ["O", 0.5273, 0.5224, 0.4617], ["O", 0.3515, 0.8778, 0.9807], ["Nb", 0.0283, 0.6944, 0.5621], ["Mg", 0.2266, 0.3687, 0.488], ["O", 0.961, 0.9427, 0.7335], ["O", 0.485, 0.9688, 0.6682], ["O", 0.2661, 0.5007, 0.8922], ["Nb", 0.792, 0.8131, 0.5941], ["Nb", 0.3285, 0.0138, 0.6714], ["O", 0.7667, 0.6044, 0.8475], ["O", 0.7764, 0.2112, 0.9039], ["Mg", 0.2362, 0.2718, 0.6287], ["O", 0.6742, 0.4177, 0.6166], ["O", 0.1864, 0.7404, 0.5694], ["Nb", 0.0308, 0.4102, 0.6725], ["O", 0.1866, 0.9203, 0.7927], ["Mg", 0.1215, 0.6861, 0.7007], ["O", 0.8749, 0.8873, 0.4411], ["Mg", 0.3014, 0.7765, 0.7821], ["Nb", 0.3493, 0.6241, 0.8696], ["Nb", 0.3628, 0.4834, 0.7794], ["O", 0.6518, 0.9266, 0.5985], ["O", 0.2017, 0.1991, 0.4612], ["O", 0.4633, 0.3839, 0.7538], ["O", 0.0301, 0.0959, 0.5596], ["O", 0.3619, 0.5982, 0.5966], ["Nb", 0.7919, 0.3867, 0.4965], ["O", 0.3697, 0.1081, 0.8176], ["Nb", 0.9714, 0.1142, 0.6109], ["Mg", 0.6366, 0.5368, 0.5686], ["O", 0.3822, 0.9014, 0.432], ["Mg", 0.2887, 0.973, 0.5746], ["O", 0.4918, 0.4926, 0.9013], ["O", 0.7614, 0.944, 0.9519], ["O", 0.1945, 0.7051, 0.4358], ["O", 0.4264, 0.9031, 0.7728], ["Mg", 0.7962, 0.7802, 0.8433], ["O", 0.1756, 0.1689, 0.7725], ["O", 0.8538, 0.329, 0.5434], ["O", 0.4192, 0.0957, 0.5758], ["Mg", 0.5971, 0.537, 0.854], ["O", 0.206, 0.4285, 0.7883], ["O", 0.8931, 0.4157, 0.4561], ["O", 0.065, 0.2717, 0.6158], ["O", 0.4333, 0.5162, 0.8281], ["Mg", 0.6187, 0.6374, 0.4876], ["O", 0.9207, 0.8083, 0.9706], ["O", 0.5009, 0.947, 0.8494], ["Mg", 0.1277, 0.2855, 0.8119], ["Nb", 0.2679, 0.9147, 0.9277], ["O", 0.1288, 0.8424, 0.928], ["O", 0.7591, 0.6234, 0.9587], ["Nb", 0.1165, 0.1292, 0.5053], ["O", 0.3072, 0.7625, 0.5017], ["O", 0.0925, 0.2488, 0.8649], ["Mg", 0.3489, 0.9287, 0.4875], ["Nb", 0.6379, 0.4401, 0.6695], ["O", 0.5136, 0.6972, 0.863], ["O", 0.2073, 0.4253, 0.6537], ["Nb", 0.8442, 0.4563, 0.8413], ["Mg", 0.0193, 0.3635, 0.5656], ["O", 0.352, 0.7659, 0.9065], ["Nb", 0.5248, 0.8337, 0.897], ["O", 0.9386, 0.831, 0.8124]]}, "structure_after_r2scan": {"lattice_angstrom": [[11.336, 0.0, 0.0], [0.0, 11.336, 0.0], [0.0, 0.0, 34.136]], "sites_fractional": [["Ga", 0.9749, 0.9925, 0.4219], ["Ga", 0.2656, 0.2519, 0.4141], ["Ga", 0.007, 0.474, 0.422], ["Ga", 0.2841, 0.7905, 0.4029], ["Ga", 0.4969, 0.9874, 0.4055], ["Ga", 0.6958, 0.2133, 0.4152], ["Ga", 0.4622, 0.4687, 0.4169], ["Ga", 0.7716, 0.7714, 0.4187], ["As", 0.1227, 0.3638, 0.3742], ["As", 0.3747, 0.1249, 0.3703], ["As", 0.1183, 0.8932, 0.3744], ["As", 0.3804, 0.6232, 0.3722], ["As", 0.6137, 0.3723, 0.3758], ["As", 0.8661, 0.1277, 0.3783], ["As", 0.6329, 0.8623, 0.3714], ["As", 0.8848, 0.6201, 0.3816], ["Ga", 0.9943, 0.2458, 0.3328], ["Ga", 0.2462, 0.0031, 0.3307], ["Ga", 0.0011, 0.7491, 0.3348], ["Ga", 0.2466, 0.4995, 0.3328], ["Ga", 0.5004, 0.251, 0.3306], ["Ga", 0.7511, 0.9996, 0.3326], ["Ga", 0.5029, 0.7453, 0.3305], ["Ga", 0.7529, 0.5011, 0.3356], ["As", 0.125, 0.125, 0.2906], ["As", 0.375, 0.375, 0.2906], ["As", 0.125, 0.625, 0.2906], ["As", 0.375, 0.875, 0.2906], ["As", 0.625, 0.125, 0.2906], ["As", 0.875, 0.375, 0.2906], ["As", 0.625, 0.625, 0.2906], ["As", 0.875, 0.875, 0.2906], ["Ga", 0.0, 0.0, 0.2491], ["Ga", 0.25, 0.25, 0.2491], ["Ga", 0.0, 0.5, 0.2491], ["Ga", 0.25, 0.75, 0.2491], ["Ga", 0.5, 0.0, 0.2491], ["Ga", 0.75, 0.25, 0.2491], ["Ga", 0.5, 0.5, 0.2491], ["Ga", 0.75, 0.75, 0.2491], ["As", 0.125, 0.375, 0.2076], ["As", 0.375, 0.125, 0.2076], ["As", 0.125, 0.875, 0.2076], ["As", 0.375, 0.625, 0.2076], ["As", 0.625, 0.375, 0.2076], ["As", 0.875, 0.125, 0.2076], ["As", 0.625, 0.875, 0.2076], ["As", 0.875, 0.625, 0.2076], ["Ga", 0.0, 0.25, 0.166], ["Ga", 0.25, 0.0, 0.166], ["Ga", 0.0, 0.75, 0.166], ["Ga", 0.25, 0.5, 0.166], ["Ga", 0.5, 0.25, 0.166], ["Ga", 0.75, 0.0, 0.166], ["Ga", 0.5, 0.75, 0.166], ["Ga", 0.75, 0.5, 0.166], ["As", 0.125, 0.125, 0.1245], ["As", 0.375, 0.375, 0.1245], ["As", 0.125, 0.625, 0.1245], ["As", 0.375, 0.875, 0.1245], ["As", 0.625, 0.125, 0.1245], ["As", 0.875, 0.375, 0.1245], ["As", 0.625, 0.625, 0.1245], ["As", 0.875, 0.875, 0.1245], ["Ga", 0.9989, 0.9994, 0.081], ["Ga", 0.2486, 0.2518, 0.0831], ["Ga", 0.0016, 0.4961, 0.0844], ["Ga", 0.2519, 0.749, 0.0825], ["Ga", 0.5001, 0.0008, 0.0839], ["Ga", 0.7525, 0.2517, 0.0803], ["Ga", 0.4981, 0.5025, 0.0809], ["Ga", 0.7499, 0.7503, 0.0833], ["As", 0.1179, 0.3685, 0.0416], ["As", 0.3824, 0.1338, 0.0426], ["As", 0.1227, 0.8669, 0.0412], ["As", 0.3717, 0.627, 0.0369], ["As", 0.6336, 0.3892, 0.039], ["As", 0.8769, 0.1238, 0.0358], ["As", 0.6207, 0.8741, 0.042], ["As", 0.8862, 0.6304, 0.0461], ["Ga", 0.9763, 0.2759, 0.9941], ["Ga", 0.263, 0.9932, 0.0084], ["Ga", 0.0222, 0.7182, 0.9972], ["Ga", 0.2188, 0.5129, 0.0012], ["Ga", 0.5285, 0.2397, 0.0023], ["Ga", 0.7268, 0.0101, 0.9995], ["Ga", 0.4794, 0.779, 0.9975], ["Ga", 0.7801, 0.5101, 0.0002], ["O", 0.5695, 0.3654, 0.5483], ["Nb", 0.5688, 0.9819, 0.5557], ["O", 0.1171, 0.273, 0.526], ["O", 0.0622, 0.4939, 0.7085], ["Mg", 0.0015, 0.459, 0.9392], ["Mg", 0.9797, 0.907, 0.9241], ["Nb", 0.7757, 0.773, 0.9387], ["O", 0.7034, 0.6574, 0.5901], ["Mg", 0.6969, 0.2089, 0.8428], ["O", 0.346, 0.3729, 0.4387], ["O", 0.2549, 0.9427, 0.7179], ["O", 0.093, 0.5842, 0.9739], ["O", 0.9224, 0.4162, 0.8895], ["O", 0.2623, 0.669, 0.8302], ["O", 0.4809, 0.4771, 0.6689], ["O", 0.3722, 0.2849, 0.5177], ["O", 0.781, 0.9995, 0.6846], ["O", 0.2697, 0.6376, 0.67], ["O", 0.5022, 0.2906, 0.9508], ["Nb", 0.9391, 0.2221, 0.89], ["O", 0.2149, 0.0426, 0.9592], ["O", 0.2354, 0.0012, 0.5198], ["Nb", 0.3711, 0.6857, 0.5505], ["Mg", 0.8009, 0.1726, 0.6812], ["O", 0.3427, 0.6031, 0.7537], ["O", 0.6816, 0.8075, 0.8872], ["Mg", 0.6511, 0.9109, 0.6583], ["O", 0.294, 0.5271, 0.5134], ["O", 0.8838, 0.4042, 0.9792], ["Mg", 0.8689, 0.6258, 0.6591], ["O", 0.7108, 0.7468, 0.4674], ["O", 0.8758, 0.2529, 0.8367], ["Nb", 0.38, 0.3728, 0.922], ["O", 0.6832, 0.3802, 0.8353], ["O", 0.2996, 0.4177, 0.9661], ["O", 0.0972, 0.687, 0.7561], ["O", 0.9367, 0.4682, 0.638], ["O", 0.6179, 0.1486, 0.5595], ["O", 0.0395, 0.516, 0.559], ["Nb", 0.4072, 0.0824, 0.8725], ["O", 0.6872, 0.8544, 0.8033], ["Nb", 0.3337, 0.5157, 0.6455], ["O", 0.9454, 0.465, 0.7997], ["Nb", 0.0435, 0.8339, 0.7743], ["O", 0.3253, 0.2233, 0.8985], ["O", 0.8825, 0.7842, 0.5457], ["O", 0.733, 0.5088, 0.5149], ["O", 0.0084, 0.0545, 0.4722], ["O", 0.4965, 0.9904, 0.5052], ["O", 0.7825, 0.7893, 0.6544], ["O", 0.7094, 0.9672, 0.5234], ["Nb", 0.5658, 0.9532, 0.7994], ["O", 0.9892, 0.7481, 0.6797], ["O", 0.4304, 0.8355, 0.564], ["Mg", 0.5471, 0.2153, 0.7477], ["O", 0.6314, 0.1296, 0.9823], ["O", 0.9367, 0.2718, 0.6921], ["O", 0.3775, 0.3168, 0.6017], ["Mg", 0.8184, 0.853, 0.4962], ["O", 0.5625, 0.7637, 0.9498], ["O", 0.887, 0.779, 0.8982], ["O", 0.6232, 0.1121, 0.7922], ["O", 0.5481, 0.1654, 0.8762], ["O", 0.9391, 0.6892, 0.6078], ["O", 0.4466, 0.9662, 0.9166], ["Nb", 0.1837, 0.6277, 0.4829], ["Mg", 0.1601, 0.1487, 0.9135], ["O", 0.3195, 0.1546, 0.6665], ["O", 0.7089, 0.2475, 0.4721], ["Mg", 0.6291, 0.1797, 0.9278], ["O", 0.039, 0.2765, 0.9426], ["O", 0.906, 0.9314, 0.6133], ["O", 0.0256, 0.0325, 0.6628], ["Mg", 0.6377, 0.0859, 0.4862], ["Mg", 0.4543, 0.4472, 0.5074], ["O", 0.246, 0.0029, 0.8857], ["O", 0.4201, 0.1016, 0.7402], ["O", 0.0491, 0.6961, 0.5038], ["Nb", 0.455, 0.2444, 0.5616], ["O", 0.2556, 0.9444, 0.628], ["Nb", 0.9214, 0.9029, 0.6774], ["Mg", 0.0726, 0.5126, 0.7669], ["Nb", 0.2953, 0.0345, 0.7661], ["O", 0.5136, 0.6106, 0.5351], ["O", 0.9882, 0.0708, 0.9079], ["O", 0.7384, 0.5286, 0.6842], ["O", 0.6017, 0.0872, 0.4315], ["O", 0.8332, 0.1684, 0.6195], ["O", 0.6589, 0.2713, 0.6974], ["O", 0.1208, 0.4831, 0.4623], ["Mg", 0.7339, 0.2589, 0.5827], ["O", 0.5347, 0.5079, 0.4616], ["O", 0.3492, 0.8693, 0.982], ["Nb", 0.0332, 0.6739, 0.5617], ["Mg", 0.229, 0.358, 0.4892], ["O", 0.9637, 0.9143, 0.7333], ["O", 0.4916, 0.9481, 0.6679], ["O", 0.26, 0.4837, 0.8917], ["Nb", 0.7944, 0.7879, 0.594], ["Nb", 0.3364, 0.9963, 0.6716], ["O", 0.7655, 0.5882, 0.8471], ["O", 0.7745, 0.1976, 0.9001], ["Mg", 0.2428, 0.2492, 0.6296], ["O", 0.6754, 0.391, 0.617], ["O", 0.1913, 0.7203, 0.569], ["Nb", 0.029, 0.3809, 0.6686], ["O", 0.1912, 0.8922, 0.7906], ["Mg", 0.1237, 0.659, 0.6992], ["O", 0.8734, 0.8827, 0.441], ["Mg", 0.3109, 0.7544, 0.7818], ["Nb", 0.3459, 0.6064, 0.8696], ["Nb", 0.3585, 0.4628, 0.779], ["O", 0.6561, 0.9021, 0.5978], ["O", 0.2047, 0.1898, 0.4613], ["O", 0.4605, 0.3628, 0.7548], ["O", 0.0377, 0.0796, 0.5609], ["O", 0.3654, 0.5769, 0.596], ["Nb", 0.7977, 0.3703, 0.4971], ["O", 0.3709, 0.0835, 0.8198], ["Nb", 0.9753, 0.0874, 0.6114], ["Mg", 0.6382, 0.5136, 0.5687], ["O", 0.3812, 0.8947, 0.431], ["Mg", 0.2936, 0.953, 0.574], ["O", 0.4839, 0.4815, 0.9005], ["O", 0.7449, 0.9344, 0.9523], ["O", 0.1929, 0.7016, 0.4363], ["O", 0.4313, 0.883, 0.776], ["Mg", 0.7999, 0.7624, 0.8443], ["O", 0.1806, 0.1429, 0.7738], ["O", 0.8585, 0.3111, 0.5442], ["O", 0.4225, 0.0757, 0.575], ["Mg", 0.5945, 0.5214, 0.8534], ["O", 0.2008, 0.4059, 0.7864], ["O", 0.8996, 0.4044, 0.4575], ["O", 0.0685, 0.2517, 0.6184], ["O", 0.4298, 0.4974, 0.8273], ["Mg", 0.626, 0.6217, 0.4881], ["O", 0.9162, 0.8117, 0.9716], ["O", 0.5129, 0.9352, 0.8518], ["Mg", 0.1246, 0.2634, 0.8106], ["Nb", 0.2659, 0.8988, 0.929], ["O", 0.1279, 0.8234, 0.9327], ["O", 0.7617, 0.6181, 0.9592], ["Nb", 0.1231, 0.117, 0.505], ["O", 0.3136, 0.7483, 0.5016], ["O", 0.0923, 0.231, 0.8644], ["Mg", 0.3535, 0.9144, 0.4868], ["Nb", 0.6389, 0.4153, 0.6694], ["O", 0.5087, 0.6811, 0.8619], ["O", 0.2102, 0.4049, 0.6527], ["Nb", 0.8429, 0.44, 0.8404], ["Mg", 0.0219, 0.3441, 0.5674], ["O", 0.3482, 0.7501, 0.9062], ["Nb", 0.5219, 0.8139, 0.8975], ["O", 0.944, 0.8073, 0.8134]]}, "definitions": "The barrier for holes is the channel's valence edge less the insulator's, and that for electrons is the insulator's conduction edge less the channel's. By our own rule, the glass's valence edge passes over one filled level for every 20 anions, which in oxides usually puts it 0.2 to 0.7 eV under the highest, and with nitrogen can put it further. Its conduction edge passes over up to as many empty levels that are spread over fewer than ten atoms.", "run_times": ["r²SCAN and HSE06 on the channel's crystal in our DFT code (8 atoms): 46 s on 16 vCPUs (Intel Xeon).", "melt, quench and vibrations of the glass with PET-MAD, 6 runs (110 atoms): 2,274 to 3,875 s each on 4 vCPUs (AMD EPYC).", "r²SCAN relaxation of the glass in our DFT code, 6 runs (110 atoms): 249 to 923 s each on 16 vCPUs (AMD EPYC, Intel Xeon).", "levels of the glass in our DFT code, once with HSE06 and twice with dielectric-dependent PBE0, 6 runs (110 atoms): 264 to 522 s each on 16 vCPUs (AMD EPYC, Intel Xeon).", "melt and quench of the insulator on the channel with PET-MAD, 10 runs (243 atoms): 512 to 2,111 s each on 16 vCPUs (AMD EPYC, Intel Xeon).", "r²SCAN relaxation of the stack in our DFT code, 10 runs (243 atoms): 251 to 1,042 s each on 16 vCPUs (AMD EPYC, Intel Xeon)."]}